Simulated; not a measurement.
{"formula": "Mg6ZnIn2", "space_group": "P-62m", "property": "Bader charges", "method": {"name": "r²SCAN, with Bader's analysis of the density", "program": "our DFT code", "known_error": "In our tests on over 100 crystals, our DFT code's and VASP's mean charges of an element differed by 0.01 e in the median, and by about 0.3 e at most, in perchlorates, where our DFT code's match a calculation with all the electrons."}, "notes": ["A Bader charge is not an oxidation state: in a salt it's usually smaller, and in an alloy it also counts how the atoms share the space.", "Our own script averages the atoms' charges, and gives any maximum of the density on a bond between two like atoms of a non-metal or metalloid to those atoms.", "Electrons between the atoms, as in an electride, count as an atom's unless the density has a maximum there."], "structure": {"cell": {"a": 8.07, "c": 3.419}, "sites": [["Mg", "3f", 0.3675, 0, 0], ["Mg", "3g", 0.7333, 0, 0.5], ["Zn", "1a", 0, 0, 0], ["In", "2d", "1/3", "2/3", 0.5]], "relaxed_in": "r²SCAN", "starting_structure": "a calculated one from the Alexandria database"}, "values": {"mean_charges_e": {"Mg": 1.41, "Zn": -3.28, "In": -2.58}, "mean_basin_volumes_Å3": {"Mg": 8.4, "Zn": 45.5, "In": 48.6}}, "ground_state": {"method": "r²SCAN", "program": "our DFT code", "energy_above_hull_meV_per_atom": 7, "magnetic_order": "none"}, "run_times": {"this_property": ["Our DFT code, r²SCAN single point with Bader charges (9 atoms, 540 k-points): 21 s on 4 vCPUs (AMD EPYC)."]}}